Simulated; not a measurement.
{"series": "Ions by the loss of OMe from M(OMe)2, in the gas", "what_changes": "the central atom, M", "about": "These values are gathered from the members' own records, and the series may have further members that aren't given here. A pair of members is compared in the methods that have both. The methods disagree on it if two put it in opposite orders, each by more than any stated margin, and it's otherwise too close to tell if one is within that margin. Signs are counted likewise. A percentage is null where the mean size is within the margin. Agreement between methods doesn't show that they're right.", "quantities": [{"quantity": "the threshold at 0 K of dissociative attachment, with the electron on what is lost, in eV", "methods_and_checks": ["A threshold is the least energy that an electron has to bring for the parts at rest, with no barrier or resonance calculated, and a negative one means that the step gives out energy. Single points in PySCF, in a triple-zeta basis with diffuse functions (quadruple zeta for CCSD(T)), on ωB97X-D3(BJ) structures, with a shared spin–orbit shift and, unless the value is vertical, zero-point energy. A member may never have been made. Each ion has the lowest form that any start reached. Other isomers weren't searched for, and may lie lower. Thresholds of attachment aren't checked against measurements."], "members": [{"member": "e⁻ + Mg(OMe)2 → Mg(OMe) + OCH3⁻", "ωB97M-V": 2.6, "PBE0-D3(BJ)": 2.37, "r²SCAN-D4": 2.36, "B2GP-PLYP-D3(BJ)": 2.54, "CCSD(T)": 2.63}, {"member": "e⁻ + Sc(OMe)2 → Sc(OMe) + OCH3⁻", "note": "In the reference determinant of CCSD(T), Sc(OMe) is a mixture of spins (⟨S²⟩ is 0.22, against 0.00 for a pure singlet), which makes CCSD(T) and B2GP-PLYP-D3(BJ) less sure.", "ωB97M-V": 3.02, "PBE0-D3(BJ)": 3.21, "r²SCAN-D4": 3.24, "B2GP-PLYP-D3(BJ)": 3.21, "CCSD(T)": 3.09}, {"member": "e⁻ + Y(OMe)2 → Y(OMe) + OCH3⁻", "ωB97M-V": 2.8, "PBE0-D3(BJ)": 3.04, "r²SCAN-D4": 3.23, "B2GP-PLYP-D3(BJ)": 2.94, "CCSD(T)": 2.81}, {"member": "e⁻ + La(OMe)2 → La(OMe) + OCH3⁻", "ωB97M-V": 3.07, "PBE0-D3(BJ)": 3.16, "r²SCAN-D4": 3.12, "B2GP-PLYP-D3(BJ)": 3.15, "CCSD(T)": 3.02}, {"member": "e⁻ + Ti(OMe)2 → Ti(OMe) + OCH3⁻", "note": "The methods disagree on the spin of Ti(OMe): the doublet is lower in ωB97M-V, by up to 0.06 eV. The relaxed Ti(OMe) is taken as the quartet in every method.", "ωB97M-V": 3.41, "PBE0-D3(BJ)": 3.39, "r²SCAN-D4": 3.45, "B2GP-PLYP-D3(BJ)": 3.63, "CCSD(T)": 3.73}, {"member": "e⁻ + Zr(OMe)2 → Zr(OMe) + OCH3⁻", "note": "The methods disagree on the spin of Zr(OMe)2: the triplet is lower in PBE0-D3(BJ) and r²SCAN-D4, by up to 0.05 eV. The relaxed Zr(OMe)2 is taken as the singlet in every method. In ωB97M-V, Zr(OMe)2 is a mixture of spins (⟨S²⟩ is 0.52, against 0.00 for a pure singlet), and no energy is corrected for that. Its own record has more doubts.", "ωB97M-V": 3.39, "PBE0-D3(BJ)": 3.5, "r²SCAN-D4": 3.49, "B2GP-PLYP-D3(BJ)": 3.48, "CCSD(T)": 3.38}, {"member": "e⁻ + Hf(OMe)2 → Hf(OMe) + OCH3⁻", "ωB97M-V": 3.66, "PBE0-D3(BJ)": 3.59, "r²SCAN-D4": 3.43, "B2GP-PLYP-D3(BJ)": 3.8, "CCSD(T)": 3.72}, {"member": "e⁻ + V(OMe)2 → V(OMe) + OCH3⁻", "ωB97M-V": 3.26, "PBE0-D3(BJ)": 3.23, "r²SCAN-D4": 3.24, "B2GP-PLYP-D3(BJ)": 3.45, "CCSD(T)": 3.56}, {"member": "e⁻ + Nb(OMe)2 → Nb(OMe) + OCH3⁻", "ωB97M-V": 3.66, "PBE0-D3(BJ)": 3.61, "r²SCAN-D4": 3.56, "B2GP-PLYP-D3(BJ)": 3.87, "CCSD(T)": 3.85}, {"member": "e⁻ + Ta(OMe)2 → Ta(OMe) + OCH3⁻", "note": "The methods disagree on the spin of Ta(OMe)2: the quartet is lower in PBE0-D3(BJ), by up to 0.07 eV. The relaxed Ta(OMe)2 is taken as the doublet in every method. In the reference determinant of CCSD(T), Ta(OMe) is a mixture of spins (⟨S²⟩ is 2.18, against 2.00 for a pure triplet), which makes CCSD(T) and B2GP-PLYP-D3(BJ) less sure.", "ωB97M-V": 3.96, "PBE0-D3(BJ)": 3.88, "r²SCAN-D4": 4.15, "B2GP-PLYP-D3(BJ)": 4.17, "CCSD(T)": 3.93}, {"member": "e⁻ + W(OMe)2 → W(OMe) + OCH3⁻", "note": "The methods disagree on the spin of W(OMe)2: the singlet is lower in r²SCAN-D4, by up to 0.12 eV. The relaxed W(OMe)2 is taken as the triplet in every method. The methods disagree on the spin of W(OMe): the sextet is lower in PBE0-D3(BJ) and r²SCAN-D4, by up to 0.33 eV. The relaxed W(OMe) is taken as the quartet in every method.", "ωB97M-V": 3.7, "PBE0-D3(BJ)": 3.67, "r²SCAN-D4": 3.63, "B2GP-PLYP-D3(BJ)": 3.87, "CCSD(T)": 3.65}, {"member": "e⁻ + Ru(OMe)2 → Ru(OMe) + OCH3⁻", "ωB97M-V": 1.84, "PBE0-D3(BJ)": 2.0, "r²SCAN-D4": 2.09, "B2GP-PLYP-D3(BJ)": 2.01, "CCSD(T)": 2.08}, {"member": "e⁻ + Co(OMe)2 → Co(OMe) + OCH3⁻", "note": "The methods disagree on the spin of Co(OMe): the quintet is lower in B2GP-PLYP-D3(BJ), by up to 0.05 eV. The relaxed Co(OMe) is taken as the triplet in every method. In ωB97M-V, Co(OMe) is a mixture of spins (⟨S²⟩ is 2.33, against 2.00 for a pure triplet), and no energy is corrected for that.", "ωB97M-V": 2.32, "PBE0-D3(BJ)": 2.37, "r²SCAN-D4": 2.46, "B2GP-PLYP-D3(BJ)": 2.57, "CCSD(T)": 2.61}, {"member": "e⁻ + Rh(OMe)2 → Rh(OMe) + OCH3⁻", "note": "Rh(OMe)2 has 2 further Rh–C contacts at a bonding distance (2.25 Å) and 2 further Rh–H contacts at a bonding distance (1.78 Å).", "ωB97M-V": 1.44, "PBE0-D3(BJ)": 1.61, "r²SCAN-D4": 1.86, "B2GP-PLYP-D3(BJ)": 1.57, "CCSD(T)": 1.76}, {"member": "e⁻ + Ir(OMe)2 → Ir(OMe) + OCH3⁻", "note": "The quartet of Ir(OMe)2 lies too close to its doublet to be sure of its spin.", "ωB97M-V": 2.0, "PBE0-D3(BJ)": 2.11, "r²SCAN-D4": 2.22, "B2GP-PLYP-D3(BJ)": 2.22, "CCSD(T)": 2.19}, {"member": "e⁻ + Ni(OMe)2 → Ni(OMe) + OCH3⁻", "note": "In the reference determinant of CCSD(T), Ni(OMe) is a mixture of spins (⟨S²⟩ is 1.41, against 0.75 for a pure doublet), which makes CCSD(T) and B2GP-PLYP-D3(BJ) less sure. In B2GP-PLYP-D3(BJ), Ni(OMe) slid away from the electronic state that it started in.", "ωB97M-V": 2.11, "PBE0-D3(BJ)": 2.22, "r²SCAN-D4": 2.4, "B2GP-PLYP-D3(BJ)": 2.5, "CCSD(T)": 2.39}, {"member": "e⁻ + Cu(OMe)2 → Cu(OMe) + OCH3⁻", "note": "The double hybrid lies 0.67 eV outside the other functionals' range for this value. Either side may be wrong, as where one determinant describes a species badly.", "ωB97M-V": 1.0, "PBE0-D3(BJ)": 1.23, "r²SCAN-D4": 1.63, "B2GP-PLYP-D3(BJ)": 0.33, "CCSD(T)": 1.02}, {"member": "e⁻ + Zn(OMe)2 → Zn(OMe) + OCH3⁻", "ωB97M-V": 2.02, "PBE0-D3(BJ)": 1.92, "r²SCAN-D4": 1.91, "B2GP-PLYP-D3(BJ)": 2.04, "CCSD(T)": 2.17}, {"member": "e⁻ + B(OMe)2 → B(OMe) + OCH3⁻", "ωB97M-V": 1.98, "PBE0-D3(BJ)": 2.35, "r²SCAN-D4": 2.38, "B2GP-PLYP-D3(BJ)": 2.18, "CCSD(T)": 2.01}, {"member": "e⁻ + Al(OMe)2 → Al(OMe) + OCH3⁻", "ωB97M-V": 1.01, "PBE0-D3(BJ)": 1.26, "r²SCAN-D4": 1.4, "B2GP-PLYP-D3(BJ)": 1.27, "CCSD(T)": 1.19}, {"member": "e⁻ + Ga(OMe)2 → Ga(OMe) + OCH3⁻", "ωB97M-V": -0.07, "PBE0-D3(BJ)": 0.07, "r²SCAN-D4": 0.17, "B2GP-PLYP-D3(BJ)": 0.07, "CCSD(T)": 0.01}, {"member": "e⁻ + In(OMe)2 → In(OMe) + OCH3⁻", "ωB97M-V": -0.4, "PBE0-D3(BJ)": -0.32, "r²SCAN-D4": -0.2, "B2GP-PLYP-D3(BJ)": -0.41, "CCSD(T)": -0.42}, {"member": "e⁻ + Si(OMe)2 → Si(OMe) + OCH3⁻", "ωB97M-V": 3.34, "PBE0-D3(BJ)": 3.16, "r²SCAN-D4": 3.14, "B2GP-PLYP-D3(BJ)": 3.27, "CCSD(T)": 3.29}, {"member": "e⁻ + Ge(OMe)2 → Ge(OMe) + OCH3⁻", "ωB97M-V": 2.45, "PBE0-D3(BJ)": 2.39, "r²SCAN-D4": 2.39, "B2GP-PLYP-D3(BJ)": 2.5, "CCSD(T)": 2.5}, {"member": "e⁻ + Sn(OMe)2 → Sn(OMe) + OCH3⁻", "ωB97M-V": 2.01, "PBE0-D3(BJ)": 1.96, "r²SCAN-D4": 1.98, "B2GP-PLYP-D3(BJ)": 2.07, "CCSD(T)": 2.07}, {"member": "e⁻ + P(OMe)2 → P(OMe) + OCH3⁻", "ωB97M-V": 2.16, "PBE0-D3(BJ)": 2.05, "r²SCAN-D4": 1.99, "B2GP-PLYP-D3(BJ)": 2.06, "CCSD(T)": 2.06}, {"member": "e⁻ + As(OMe)2 → As(OMe) + OCH3⁻", "ωB97M-V": 1.55, "PBE0-D3(BJ)": 1.5, "r²SCAN-D4": 1.48, "B2GP-PLYP-D3(BJ)": 1.54, "CCSD(T)": 1.52}, {"member": "e⁻ + Sb(OMe)2 → Sb(OMe) + OCH3⁻", "ωB97M-V": 1.37, "PBE0-D3(BJ)": 1.32, "r²SCAN-D4": 1.3, "B2GP-PLYP-D3(BJ)": 1.38, "CCSD(T)": 1.36}, {"member": "e⁻ + Bi(OMe)2 → Bi(OMe) + OCH3⁻", "ωB97M-V": 0.72, "PBE0-D3(BJ)": 0.69, "r²SCAN-D4": 0.68, "B2GP-PLYP-D3(BJ)": 0.74, "CCSD(T)": 0.69}, {"member": "e⁻ + S(OMe)2 → S(OMe) + OCH3⁻", "ωB97M-V": 1.25, "PBE0-D3(BJ)": 1.19, "r²SCAN-D4": 1.11, "B2GP-PLYP-D3(BJ)": 1.16, "CCSD(T)": 1.21}, {"member": "e⁻ + Se(OMe)2 → Se(OMe) + OCH3⁻", "ωB97M-V": 0.9, "PBE0-D3(BJ)": 0.9, "r²SCAN-D4": 0.85, "B2GP-PLYP-D3(BJ)": 0.9, "CCSD(T)": 0.96}, {"member": "e⁻ + Te(OMe)2 → Te(OMe) + OCH3⁻", "ωB97M-V": 0.83, "PBE0-D3(BJ)": 0.82, "r²SCAN-D4": 0.78, "B2GP-PLYP-D3(BJ)": 0.86, "CCSD(T)": 0.91}], "agreement": {"margin": 0.05, "all methods": {"on_each_member's_sign": {"agree": 31, "disagree": 1}, "on_each_pair's_order": {"agree": 442, "disagree": 34, "too_close_to_tell": 20}}, "PBE0-D3(BJ) against ωB97M-V": {"on_each_member's_sign": {"agree": 31, "disagree": 1}, "on_each_pair's_order": {"agree": 463, "disagree": 7, "too_close_to_tell": 26}, "mean_difference": 0.0341, "mean_absolute_difference_as_percent_of_the_mean_size": 5.1, "mean_absolute_difference_in_changes_between_members_as_percent_of_their_mean_size": 11.7}, "r²SCAN-D4 against ωB97M-V": {"on_each_member's_sign": {"agree": 31, "disagree": 1}, "on_each_pair's_order": {"agree": 451, "disagree": 18, "too_close_to_tell": 27}, "mean_difference": 0.08, "mean_absolute_difference_as_percent_of_the_mean_size": 8.5, "mean_absolute_difference_in_changes_between_members_as_percent_of_their_mean_size": 19.2}, "B2GP-PLYP-D3(BJ) against ωB97M-V": {"on_each_member's_sign": {"agree": 31, "disagree": 1}, "on_each_pair's_order": {"agree": 463, "disagree": 8, "too_close_to_tell": 25}, "mean_difference": 0.0806, "mean_absolute_difference_as_percent_of_the_mean_size": 6.6, "mean_absolute_difference_in_changes_between_members_as_percent_of_their_mean_size": 13.4}, "CCSD(T) against ωB97M-V": {"on_each_member's_sign": {"agree": 31, "disagree": 0, "too_close_to_tell": 1}, "on_each_pair's_order": {"agree": 466, "disagree": 8, "too_close_to_tell": 22}, "mean_difference": 0.0809, "mean_absolute_difference_as_percent_of_the_mean_size": 4.9, "mean_absolute_difference_in_changes_between_members_as_percent_of_their_mean_size": 10.7}}}, {"quantity": "the threshold at 0 K of dissociative ionisation, in eV", "methods_and_checks": ["A threshold is the least energy that an electron has to bring for the parts at rest, with no barrier or resonance calculated, and a negative one means that the step gives out energy. Single points in PySCF, in a triple-zeta basis with diffuse functions (quadruple zeta for CCSD(T)), on ωB97X-D3(BJ) structures, with a shared spin–orbit shift and, unless the value is vertical, zero-point energy. A member may never have been made. Each ion has the lowest form that any start reached. Other isomers weren't searched for, and may lie lower. The check that follows covers only the members that are marked as within it. On 16 measured thresholds of dissociative ionisation (of halomethanes, three hydrides and three carbonyls), ωB97M-V is off by a mean of 0.25 eV (2.1%), which passes the limit of 3% that was set beforehand, as do its trends."], "members": [{"member": "e⁻ + Mg(OMe)2 → Mg(OMe)⁺ + OCH3 + 2 e⁻", "ωB97M-V": 11.33, "PBE0-D3(BJ)": 11.24, "r²SCAN-D4": 11.2, "B2GP-PLYP-D3(BJ)": 11.43, "CCSD(T)": 11.49}, {"member": "e⁻ + Sc(OMe)2 → Sc(OMe)⁺ + OCH3 + 2 e⁻", "note": "ωB97M-V is 0.58 eV from CCSD(T) for this value, so the main value is unsure.", "ωB97M-V": 10.6, "PBE0-D3(BJ)": 10.62, "r²SCAN-D4": 10.51, "B2GP-PLYP-D3(BJ)": 10.97, "CCSD(T)": 11.18}, {"member": "e⁻ + Y(OMe)2 → Y(OMe)⁺ + OCH3 + 2 e⁻", "ωB97M-V": 10.31, "PBE0-D3(BJ)": 10.25, "r²SCAN-D4": 10.27, "B2GP-PLYP-D3(BJ)": 10.37, "CCSD(T)": 10.44}, {"member": "e⁻ + La(OMe)2 → La(OMe)⁺ + OCH3 + 2 e⁻", "ωB97M-V": 9.81, "PBE0-D3(BJ)": 9.77, "r²SCAN-D4": 9.74, "B2GP-PLYP-D3(BJ)": 10.03, "CCSD(T)": 10.03}, {"member": "e⁻ + Ti(OMe)2 → Ti(OMe)⁺ + OCH3 + 2 e⁻", "ωB97M-V": 10.92, "PBE0-D3(BJ)": 10.87, "r²SCAN-D4": 10.87, "B2GP-PLYP-D3(BJ)": 11.1, "CCSD(T)": 11.27}, {"member": "e⁻ + Zr(OMe)2 → Zr(OMe)⁺ + OCH3 + 2 e⁻", "note": "The methods disagree on the spin of Zr(OMe)2: the triplet is lower in PBE0-D3(BJ) and r²SCAN-D4, by up to 0.05 eV. The relaxed Zr(OMe)2 is taken as the singlet in every method. In ωB97M-V, Zr(OMe)2 is a mixture of spins (⟨S²⟩ is 0.52, against 0.00 for a pure singlet), and no energy is corrected for that.", "ωB97M-V": 10.86, "PBE0-D3(BJ)": 10.65, "r²SCAN-D4": 10.63, "B2GP-PLYP-D3(BJ)": 10.87, "CCSD(T)": 11.05}, {"member": "e⁻ + Hf(OMe)2 → Hf(OMe)⁺ + OCH3 + 2 e⁻", "note": "In the reference determinant of CCSD(T), Hf(OMe)⁺ is a mixture of spins (⟨S²⟩ is 0.44, against 0.00 for a pure singlet), which makes CCSD(T) less sure.", "ωB97M-V": 11.23, "PBE0-D3(BJ)": 11.09, "r²SCAN-D4": 10.92, "B2GP-PLYP-D3(BJ)": 11.33, "CCSD(T)": 11.41}, {"member": "e⁻ + V(OMe)2 → V(OMe)⁺ + OCH3 + 2 e⁻", "ωB97M-V": 11.13, "PBE0-D3(BJ)": 11.1, "r²SCAN-D4": 11.13, "B2GP-PLYP-D3(BJ)": 11.29, "CCSD(T)": 11.46}, {"member": "e⁻ + Nb(OMe)2 → Nb(OMe)⁺ + OCH3 + 2 e⁻", "ωB97M-V": 11.19, "PBE0-D3(BJ)": 11.16, "r²SCAN-D4": 11.15, "B2GP-PLYP-D3(BJ)": 11.35, "CCSD(T)": 11.43}, {"member": "e⁻ + Ta(OMe)2 → Ta(OMe)⁺ + OCH3 + 2 e⁻", "note": "The methods disagree on the spin of Ta(OMe)2: the quartet is lower in PBE0-D3(BJ), by up to 0.07 eV. The relaxed Ta(OMe)2 is taken as the doublet in every method. The doublet of Ta(OMe)⁺ lies too close to its quartet to be sure of its spin.", "ωB97M-V": 12.07, "PBE0-D3(BJ)": 11.6, "r²SCAN-D4": 11.76, "B2GP-PLYP-D3(BJ)": 12.11, "CCSD(T)": 12.11}, {"member": "e⁻ + W(OMe)2 → W(OMe)⁺ + OCH3 + 2 e⁻", "note": "The methods disagree on the spin of W(OMe)2: the singlet is lower in r²SCAN-D4, by up to 0.12 eV. The relaxed W(OMe)2 is taken as the triplet in every method.", "ωB97M-V": 12.35, "PBE0-D3(BJ)": 11.86, "r²SCAN-D4": 11.69, "B2GP-PLYP-D3(BJ)": 12.37, "CCSD(T)": 12.3}, {"member": "e⁻ + Ru(OMe)2 → Ru(OMe)⁺ + OCH3 + 2 e⁻", "ωB97M-V": 10.61, "PBE0-D3(BJ)": 10.6, "r²SCAN-D4": 10.73, "B2GP-PLYP-D3(BJ)": 10.72, "CCSD(T)": 10.88}, {"member": "e⁻ + Co(OMe)2 → Co(OMe)⁺ + OCH3 + 2 e⁻", "ωB97M-V": 11.46, "PBE0-D3(BJ)": 11.29, "r²SCAN-D4": 11.42, "B2GP-PLYP-D3(BJ)": 11.56, "CCSD(T)": 11.74}, {"member": "e⁻ + Rh(OMe)2 → Rh(OMe)⁺ (rearranged) + OCH3 + 2 e⁻", "note": "Rh(OMe)2 has 2 further Rh–C contacts at a bonding distance (2.25 Å) and 2 further Rh–H contacts at a bonding distance (1.78 Å). Rh(OMe)⁺ has 1 stretched or broken C–H bond (2.99 Å) and 1 new Rh–H contact at a bonding distance (1.50 Å). So this value isn't comparable with an intact ion's.", "ωB97M-V": 9.91, "PBE0-D3(BJ)": 10.12, "r²SCAN-D4": 10.38, "B2GP-PLYP-D3(BJ)": 10.08, "CCSD(T)": 10.25}, {"member": "e⁻ + Ir(OMe)2 → Ir(OMe)⁺ + OCH3 + 2 e⁻", "note": "ωB97M-V is 0.36 eV from CCSD(T) for this value, so the main value is unsure. The quartet of Ir(OMe)2 lies too close to its doublet to be sure of its spin.", "ωB97M-V": 11.71, "PBE0-D3(BJ)": 11.65, "r²SCAN-D4": 11.83, "B2GP-PLYP-D3(BJ)": 11.97, "CCSD(T)": 12.07}, {"member": "e⁻ + Ni(OMe)2 → Ni(OMe)⁺ + OCH3 + 2 e⁻", "ωB97M-V": 11.44, "PBE0-D3(BJ)": 11.35, "r²SCAN-D4": 11.48, "B2GP-PLYP-D3(BJ)": 11.62, "CCSD(T)": 11.76}, {"member": "e⁻ + Cu(OMe)2 → Cu(OMe)⁺ + OCH3 + 2 e⁻", "ωB97M-V": 10.74, "PBE0-D3(BJ)": 10.82, "r²SCAN-D4": 11.29, "B2GP-PLYP-D3(BJ)": 10.28, "CCSD(T)": 11.01}, {"member": "e⁻ + Zn(OMe)2 → Zn(OMe)⁺ + OCH3 + 2 e⁻", "note": "In ωB97M-V the form found of Zn(OMe)⁺ lies 0.17 eV above Zn and OCH3⁺ (rearranged), so it's at best metastable, and a loose complex of those would be lower.", "ωB97M-V": 11.89, "PBE0-D3(BJ)": 11.72, "r²SCAN-D4": 11.8, "B2GP-PLYP-D3(BJ)": 11.9, "CCSD(T)": 12.05}, {"member": "e⁻ + B(OMe)2 → B(OMe)⁺ + OCH3 + 2 e⁻", "ωB97M-V": 12.5, "PBE0-D3(BJ)": 12.54, "r²SCAN-D4": 12.45, "B2GP-PLYP-D3(BJ)": 12.51, "CCSD(T)": 12.6}, {"member": "e⁻ + Al(OMe)2 → Al(OMe)⁺ + OCH3 + 2 e⁻", "ωB97M-V": 11.31, "PBE0-D3(BJ)": 11.31, "r²SCAN-D4": 11.29, "B2GP-PLYP-D3(BJ)": 11.39, "CCSD(T)": 11.48}, {"member": "e⁻ + Ga(OMe)2 → Ga(OMe)⁺ + OCH3 + 2 e⁻", "note": "ωB97M-V is 0.39 eV from CCSD(T) for this value, so the main value is unsure.", "ωB97M-V": 10.3, "PBE0-D3(BJ)": 10.29, "r²SCAN-D4": 10.51, "B2GP-PLYP-D3(BJ)": 10.64, "CCSD(T)": 10.69}, {"member": "e⁻ + In(OMe)2 → In(OMe)⁺ + OCH3 + 2 e⁻", "ωB97M-V": 9.31, "PBE0-D3(BJ)": 9.21, "r²SCAN-D4": 9.43, "B2GP-PLYP-D3(BJ)": 9.42, "CCSD(T)": 9.51}, {"member": "e⁻ + Si(OMe)2 → Si(OMe)⁺ + OCH3 + 2 e⁻", "ωB97M-V": 10.83, "PBE0-D3(BJ)": 10.89, "r²SCAN-D4": 10.9, "B2GP-PLYP-D3(BJ)": 10.92, "CCSD(T)": 11.04}, {"member": "e⁻ + Ge(OMe)2 → Ge(OMe)⁺ + OCH3 + 2 e⁻", "ωB97M-V": 10.32, "PBE0-D3(BJ)": 10.3, "r²SCAN-D4": 10.34, "B2GP-PLYP-D3(BJ)": 10.41, "CCSD(T)": 10.5}, {"member": "e⁻ + Sn(OMe)2 → Sn(OMe)⁺ + OCH3 + 2 e⁻", "ωB97M-V": 9.88, "PBE0-D3(BJ)": 9.79, "r²SCAN-D4": 9.84, "B2GP-PLYP-D3(BJ)": 9.91, "CCSD(T)": 10.03}, {"member": "e⁻ + P(OMe)2 → P(OMe)⁺ + OCH3 + 2 e⁻", "ωB97M-V": 11.41, "PBE0-D3(BJ)": 11.46, "r²SCAN-D4": 11.43, "B2GP-PLYP-D3(BJ)": 11.43, "CCSD(T)": 11.52}, {"member": "e⁻ + As(OMe)2 → As(OMe)⁺ + OCH3 + 2 e⁻", "ωB97M-V": 10.95, "PBE0-D3(BJ)": 10.94, "r²SCAN-D4": 10.94, "B2GP-PLYP-D3(BJ)": 10.97, "CCSD(T)": 11.05}, {"member": "e⁻ + Sb(OMe)2 → Sb(OMe)⁺ + OCH3 + 2 e⁻", "ωB97M-V": 10.52, "PBE0-D3(BJ)": 10.45, "r²SCAN-D4": 10.46, "B2GP-PLYP-D3(BJ)": 10.51, "CCSD(T)": 10.61}, {"member": "e⁻ + Bi(OMe)2 → Bi(OMe)⁺ + OCH3 + 2 e⁻", "ωB97M-V": 9.78, "PBE0-D3(BJ)": 9.7, "r²SCAN-D4": 9.71, "B2GP-PLYP-D3(BJ)": 9.76, "CCSD(T)": 9.8}, {"member": "e⁻ + S(OMe)2 → S(OMe)⁺ + OCH3 + 2 e⁻", "ωB97M-V": 11.61, "PBE0-D3(BJ)": 11.41, "r²SCAN-D4": 11.28, "B2GP-PLYP-D3(BJ)": 11.46, "CCSD(T)": 11.68}, {"member": "e⁻ + Se(OMe)2 → Se(OMe)⁺ + OCH3 + 2 e⁻", "ωB97M-V": 11.1, "PBE0-D3(BJ)": 10.96, "r²SCAN-D4": 10.89, "B2GP-PLYP-D3(BJ)": 11.05, "CCSD(T)": 11.25}, {"member": "e⁻ + Te(OMe)2 → Te(OMe)⁺ + OCH3 + 2 e⁻", "ωB97M-V": 10.64, "PBE0-D3(BJ)": 10.49, "r²SCAN-D4": 10.41, "B2GP-PLYP-D3(BJ)": 10.6, "CCSD(T)": 10.76}], "agreement": {"margin": 0.05, "all methods": {"on_each_member's_sign": {"agree": 32, "disagree": 0}, "on_each_pair's_order": {"agree": 416, "disagree": 38, "too_close_to_tell": 42}}, "PBE0-D3(BJ) against ωB97M-V": {"on_each_member's_sign": {"agree": 32, "disagree": 0}, "on_each_pair's_order": {"agree": 464, "disagree": 2, "too_close_to_tell": 30}, "mean_difference": -0.0788, "mean_absolute_difference_as_percent_of_the_mean_size": 1.0, "mean_absolute_difference_in_changes_between_members_as_percent_of_their_mean_size": 16.1}, "r²SCAN-D4 against ωB97M-V": {"on_each_member's_sign": {"agree": 32, "disagree": 0}, "on_each_pair's_order": {"agree": 438, "disagree": 20, "too_close_to_tell": 38}, "mean_difference": -0.0419, "mean_absolute_difference_as_percent_of_the_mean_size": 1.4, "mean_absolute_difference_in_changes_between_members_as_percent_of_their_mean_size": 26.1}, "B2GP-PLYP-D3(BJ) against ωB97M-V": {"on_each_member's_sign": {"agree": 32, "disagree": 0}, "on_each_pair's_order": {"agree": 455, "disagree": 13, "too_close_to_tell": 28}, "mean_difference": 0.0722, "mean_absolute_difference_as_percent_of_the_mean_size": 1.1, "mean_absolute_difference_in_changes_between_members_as_percent_of_their_mean_size": 17.2}, "CCSD(T) against ωB97M-V": {"on_each_member's_sign": {"agree": 32, "disagree": 0}, "on_each_pair's_order": {"agree": 457, "disagree": 7, "too_close_to_tell": 32}, "mean_difference": 0.201, "mean_absolute_difference_as_percent_of_the_mean_size": 1.9, "mean_absolute_difference_in_changes_between_members_as_percent_of_their_mean_size": 16.0}}}, {"quantity": "the threshold at 0 K of dissociative attachment, with the electron on what remains, in eV", "methods_and_checks": ["A threshold is the least energy that an electron has to bring for the parts at rest, with no barrier or resonance calculated, and a negative one means that the step gives out energy. Single points in PySCF, in a triple-zeta basis with diffuse functions (quadruple zeta for CCSD(T)), on ωB97X-D3(BJ) structures, with a shared spin–orbit shift and, unless the value is vertical, zero-point energy. A member may never have been made. Each ion has the lowest form that any start reached. Other isomers weren't searched for, and may lie lower. Thresholds of attachment aren't checked against measurements."], "members": [{"member": "e⁻ + Mg(OMe)2 → Mg(OMe)⁻ + OCH3", "ωB97M-V": 2.8, "PBE0-D3(BJ)": 2.58, "r²SCAN-D4": 2.67, "B2GP-PLYP-D3(BJ)": 2.95, "CCSD(T)": 2.95}, {"member": "e⁻ + Sc(OMe)2 → Sc(OMe)⁻ + OCH3", "ωB97M-V": 4.05, "PBE0-D3(BJ)": 4.04, "r²SCAN-D4": 4.12, "B2GP-PLYP-D3(BJ)": 4.39, "CCSD(T)": 4.35}, {"member": "e⁻ + La(OMe)2 → La(OMe)⁻ + OCH3", "note": "In the reference determinant of B2GP-PLYP-D3(BJ), La(OMe)⁻ is a mixture of spins (⟨S²⟩ is 0.94, against 0.75 for a pure doublet), which makes B2GP-PLYP-D3(BJ) less sure.", "ωB97M-V": 4.21, "PBE0-D3(BJ)": 4.05, "r²SCAN-D4": 4.0, "B2GP-PLYP-D3(BJ)": 4.34, "CCSD(T)": 4.14}, {"member": "e⁻ + Ti(OMe)2 → Ti(OMe)⁻ + OCH3", "ωB97M-V": 4.1, "PBE0-D3(BJ)": 4.16, "r²SCAN-D4": 4.27, "B2GP-PLYP-D3(BJ)": 4.42, "CCSD(T)": 4.39}, {"member": "e⁻ + Zr(OMe)2 → Zr(OMe)⁻ + OCH3", "note": "The methods disagree on the spin of Zr(OMe)2: the triplet is lower in PBE0-D3(BJ) and r²SCAN-D4, by up to 0.05 eV. The relaxed Zr(OMe)2 is taken as the singlet in every method. In ωB97M-V, Zr(OMe)2 is a mixture of spins (⟨S²⟩ is 0.52, against 0.00 for a pure singlet), and no energy is corrected for that. Its own record has more doubts.", "ωB97M-V": 4.51, "PBE0-D3(BJ)": 4.35, "r²SCAN-D4": 4.37, "B2GP-PLYP-D3(BJ)": 4.75, "CCSD(T)": 4.59}, {"member": "e⁻ + V(OMe)2 → V(OMe)⁻ + OCH3", "ωB97M-V": 3.98, "PBE0-D3(BJ)": 4.07, "r²SCAN-D4": 4.16, "B2GP-PLYP-D3(BJ)": 4.27, "CCSD(T)": 4.27}, {"member": "e⁻ + Nb(OMe)2 → Nb(OMe)⁻ + OCH3", "ωB97M-V": 4.42, "PBE0-D3(BJ)": 4.49, "r²SCAN-D4": 4.48, "B2GP-PLYP-D3(BJ)": 4.76, "CCSD(T)": 4.57}, {"member": "e⁻ + Ta(OMe)2 → Ta(OMe)⁻ + OCH3", "note": "The methods disagree on the spin of Ta(OMe)2: the quartet is lower in PBE0-D3(BJ), by up to 0.07 eV. The relaxed Ta(OMe)2 is taken as the doublet in every method.", "ωB97M-V": 5.14, "PBE0-D3(BJ)": 4.84, "r²SCAN-D4": 5.0, "B2GP-PLYP-D3(BJ)": 5.41, "CCSD(T)": 5.15}, {"member": "e⁻ + W(OMe)2 → W(OMe)⁻ + OCH3", "note": "The methods disagree on the spin of W(OMe)2: the singlet is lower in r²SCAN-D4, by up to 0.12 eV. The relaxed W(OMe)2 is taken as the triplet in every method.", "ωB97M-V": 4.42, "PBE0-D3(BJ)": 4.22, "r²SCAN-D4": 4.12, "B2GP-PLYP-D3(BJ)": 4.72, "CCSD(T)": 4.39}, {"member": "e⁻ + Ru(OMe)2 → Ru(OMe)⁻ + OCH3", "note": "The triplet of Ru(OMe)⁻ lies too close to its quintet to be sure of its spin.", "ωB97M-V": 2.48, "PBE0-D3(BJ)": 2.5, "r²SCAN-D4": 2.49, "B2GP-PLYP-D3(BJ)": 2.56, "CCSD(T)": 2.44}, {"member": "e⁻ + Co(OMe)2 → Co(OMe)⁻ + OCH3", "ωB97M-V": 2.63, "PBE0-D3(BJ)": 2.54, "r²SCAN-D4": 2.63, "B2GP-PLYP-D3(BJ)": 2.78, "CCSD(T)": 2.85}, {"member": "e⁻ + Rh(OMe)2 → Rh(OMe)⁻ + OCH3", "note": "Rh(OMe)2 has 2 further Rh–C contacts at a bonding distance (2.25 Å) and 2 further Rh–H contacts at a bonding distance (1.78 Å). The methods disagree on the spin of Rh(OMe)⁻: the quartet is lower in B2GP-PLYP-D3(BJ), by up to 0.04 eV. The relaxed Rh(OMe)⁻ is taken as the doublet in every method. In ωB97M-V, Rh(OMe)⁻ is a mixture of spins (⟨S²⟩ is 1.31, against 0.75 for a pure doublet), and no energy is corrected for that.", "ωB97M-V": 1.95, "PBE0-D3(BJ)": 1.98, "r²SCAN-D4": 2.13, "B2GP-PLYP-D3(BJ)": 2.1, "CCSD(T)": 2.18}, {"member": "e⁻ + Ir(OMe)2 → Ir(OMe)⁻ + OCH3", "note": "The methods disagree on the spin of Ir(OMe)⁻: the quartet is lower in r²SCAN-D4 and B2GP-PLYP-D3(BJ), by up to 0.05 eV. The relaxed Ir(OMe)⁻ is taken as the doublet in every method. The quartet of Ir(OMe)2 lies too close to its doublet to be sure of its spin. Its own record has more doubts.", "ωB97M-V": 2.18, "PBE0-D3(BJ)": 2.19, "r²SCAN-D4": 2.33, "B2GP-PLYP-D3(BJ)": 2.46, "CCSD(T)": 2.29}, {"member": "e⁻ + Ni(OMe)2 → Ni(OMe)⁻ + OCH3", "note": "The methods disagree on the spin of Ni(OMe)⁻: the singlet is lower in B2GP-PLYP-D3(BJ), by up to 0.29 eV. The relaxed Ni(OMe)⁻ is taken as the triplet in every method. In ωB97M-V and CCSD(T), Ni(OMe)⁻ slid away from the electronic state that it started in.", "ωB97M-V": 2.43, "PBE0-D3(BJ)": 2.46, "r²SCAN-D4": 2.6, "B2GP-PLYP-D3(BJ)": 2.63, "CCSD(T)": 2.77}, {"member": "e⁻ + Cu(OMe)2 → Cu(OMe)⁻ + OCH3", "note": "The double hybrid lies 0.65 eV outside the other functionals' range for this value. Either side may be wrong, as where one determinant describes a species badly.", "ωB97M-V": 1.46, "PBE0-D3(BJ)": 1.5, "r²SCAN-D4": 1.78, "B2GP-PLYP-D3(BJ)": 0.81, "CCSD(T)": 1.52}, {"member": "e⁻ + Zn(OMe)2 → Zn(OMe)⁻ + OCH3", "ωB97M-V": 1.78, "PBE0-D3(BJ)": 1.7, "r²SCAN-D4": 1.7, "B2GP-PLYP-D3(BJ)": 1.92, "CCSD(T)": 2.02}, {"member": "e⁻ + In(OMe)2 → In(OMe)⁻ + OCH3", "ωB97M-V": 0.95, "PBE0-D3(BJ)": 0.83, "r²SCAN-D4": 0.91, "B2GP-PLYP-D3(BJ)": 1.0, "CCSD(T)": 0.99}, {"member": "e⁻ + Si(OMe)2 → Si(OMe)⁻ + OCH3", "ωB97M-V": 4.44, "PBE0-D3(BJ)": 3.97, "r²SCAN-D4": 3.89, "B2GP-PLYP-D3(BJ)": 4.39, "CCSD(T)": 4.37}, {"member": "e⁻ + Ge(OMe)2 → Ge(OMe)⁻ + OCH3", "ωB97M-V": 3.3, "PBE0-D3(BJ)": 3.01, "r²SCAN-D4": 2.96, "B2GP-PLYP-D3(BJ)": 3.39, "CCSD(T)": 3.35}, {"member": "e⁻ + Sn(OMe)2 → Sn(OMe)⁻ + OCH3", "ωB97M-V": 2.58, "PBE0-D3(BJ)": 2.34, "r²SCAN-D4": 2.3, "B2GP-PLYP-D3(BJ)": 2.7, "CCSD(T)": 2.66}, {"member": "e⁻ + P(OMe)2 → P(OMe)⁻ + OCH3", "ωB97M-V": 2.92, "PBE0-D3(BJ)": 2.81, "r²SCAN-D4": 2.76, "B2GP-PLYP-D3(BJ)": 2.99, "CCSD(T)": 2.93}, {"member": "e⁻ + As(OMe)2 → As(OMe)⁻ + OCH3", "ωB97M-V": 2.12, "PBE0-D3(BJ)": 2.04, "r²SCAN-D4": 2.02, "B2GP-PLYP-D3(BJ)": 2.24, "CCSD(T)": 2.19}, {"member": "e⁻ + Sb(OMe)2 → Sb(OMe)⁻ + OCH3", "ωB97M-V": 1.64, "PBE0-D3(BJ)": 1.56, "r²SCAN-D4": 1.58, "B2GP-PLYP-D3(BJ)": 1.79, "CCSD(T)": 1.75}, {"member": "e⁻ + Bi(OMe)2 → Bi(OMe)⁻ + OCH3", "ωB97M-V": 0.85, "PBE0-D3(BJ)": 0.8, "r²SCAN-D4": 0.84, "B2GP-PLYP-D3(BJ)": 1.02, "CCSD(T)": 0.97}, {"member": "e⁻ + S(OMe)2 → S(OMe)⁻ + OCH3", "ωB97M-V": 1.05, "PBE0-D3(BJ)": 1.0, "r²SCAN-D4": 0.94, "B2GP-PLYP-D3(BJ)": 1.07, "CCSD(T)": 1.07}, {"member": "e⁻ + Se(OMe)2 → Se(OMe)⁻ + OCH3", "ωB97M-V": 0.55, "PBE0-D3(BJ)": 0.51, "r²SCAN-D4": 0.48, "B2GP-PLYP-D3(BJ)": 0.63, "CCSD(T)": 0.65}, {"member": "e⁻ + Te(OMe)2 → Te(OMe)⁻ + OCH3", "ωB97M-V": 0.42, "PBE0-D3(BJ)": 0.36, "r²SCAN-D4": 0.36, "B2GP-PLYP-D3(BJ)": 0.55, "CCSD(T)": 0.57}], "agreement": {"margin": 0.05, "all methods": {"on_each_member's_sign": {"agree": 27, "disagree": 0}, "on_each_pair's_order": {"agree": 316, "disagree": 17, "too_close_to_tell": 18}}, "PBE0-D3(BJ) against ωB97M-V": {"on_each_member's_sign": {"agree": 27, "disagree": 0}, "on_each_pair's_order": {"agree": 331, "disagree": 8, "too_close_to_tell": 12}, "mean_difference": -0.0911, "mean_absolute_difference_as_percent_of_the_mean_size": 4.3, "mean_absolute_difference_in_changes_between_members_as_percent_of_their_mean_size": 9.1}, "r²SCAN-D4 against ωB97M-V": {"on_each_member's_sign": {"agree": 27, "disagree": 0}, "on_each_pair's_order": {"agree": 324, "disagree": 14, "too_close_to_tell": 13}, "mean_difference": -0.0544, "mean_absolute_difference_as_percent_of_the_mean_size": 5.6, "mean_absolute_difference_in_changes_between_members_as_percent_of_their_mean_size": 13.2}, "B2GP-PLYP-D3(BJ) against ωB97M-V": {"on_each_member's_sign": {"agree": 27, "disagree": 0}, "on_each_pair's_order": {"agree": 332, "disagree": 4, "too_close_to_tell": 15}, "mean_difference": 0.136, "mean_absolute_difference_as_percent_of_the_mean_size": 6.9, "mean_absolute_difference_in_changes_between_members_as_percent_of_their_mean_size": 10.5}, "CCSD(T) against ωB97M-V": {"on_each_member's_sign": {"agree": 27, "disagree": 0}, "on_each_pair's_order": {"agree": 333, "disagree": 4, "too_close_to_tell": 14}, "mean_difference": 0.111, "mean_absolute_difference_as_percent_of_the_mean_size": 4.7, "mean_absolute_difference_in_changes_between_members_as_percent_of_their_mean_size": 8.3}}}]}